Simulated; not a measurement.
{"film": "Rh", "face": "Rh(211)", "precursor": "RhCp(CO)2", "co_reactants": ["HCOOH"], "abbreviations": {"CpH": "cyclopentadiene, C5H6", "Cp": "cyclopentadienyl, C5H5"}, "about": "A calculated cycle of thermal atomic layer deposition (ALD), in growth on one face of the film itself, so it says nothing of nucleation on another material. Its values are calculated, and use a measurement only where they say so. The precursor and the process may never have been tried, and volatility wasn't calculated. * marks an adsorbed species, (g) a gas and (s) a solid. Formulas show which atoms are joined, and no multiple bonds.", "caveat": "In rev-vdW-DF2's tests of this slab with Cl, CO and an adatom, a finer k-mesh than the energies' moved an energy of adsorption by up to 0.02 eV (1.3%), a wider cell (where the site was the same) by 0.006 eV (0.4%), and more held layers by 0.03 eV (1.7%), where the percentages are of those energies' mean size. The clean slab has no moment in rev-vdW-DF2, but r²SCAN+rVV10 has a magnetic state that is 2 meV an atom lower, which isn't used.", "series": ["Thermal ALD on Rh(211) with HCOOH, in which the metal's precursor changes", "Thermal ALD on Rh(211) from RhCp(CO)2, in which the co-reactant changes", "Thermal ALD from RhCp(CO)2 and HCOOH, in which the film or its face changes"], "conditions": "RhCp(CO)2 at 10 Pa for 2 s, then HCOOH at 100 Pa for 10 s, each followed by 5 s in vacuum.", "method": {"slab": "The slab was cut from the crystal at rev-vdW-DF2's lattice (a = 3.811 Å), and is 8.4 Å thick, with its lowest 50% of atoms held. It has (111) terraces three atoms wide, between (100) steps.", "dft": "Plane-wave PAW DFT in our DFT code. Each adsorbed fragment and each step was calculated alone on a slab about 11 to 14 Å wide. Learned potentials proposed poses and paths, and rev-vdW-DF2 gave the structures and the adsorbates' harmonic vibrations. r²SCAN+rVV10, optB88-vdW and RPBE are single points on those. optB88-vdW is close kin to rev-vdW-DF2, so their agreement shows little. RPBE has no dispersion, and can leave a molecule unbound on those structures, which acts as a false barrier to its landing, so its kinetics means little for bulky precursors.", "network": "The steps were listed by rule: the loss of each ligand, the scissions of small fragments, chosen transfers of H and of ligands, and the ways to volatile products. A step outside that list may be faster. A metal complex or silane that any of our cycles doses is taken only in the pose in which it lands, even where a step makes it on the face. Some have a form that is lower by 0.2 to about 2 eV, so such a step can be far too slow. A larger ligand breaks down only by the one or two routes that a rough search with the learned potential PET-MAD found easiest, and takes H in one order. That choice matters: for one Ru precursor, adding other cycles' carbon fragments cut the growth 7 to 600 times, and the precursor's own deposition thousands of times.", "rates": "Harmonic transition-state theory, on the adsorbates' own modes less a saddle's lowest, with those under 50 cm⁻¹ raised to that, and ideal gases with their full entropy. There's no tunnelling, and equivalent paths count once. Diffusion and a molecule's landing in its adsorbed state are assumed to have no barrier. An atom joins or leaves a solid, with no barrier, as a bare adatom. On a flat face a lone one usually lies well above the solid, so the last ligand may leave more easily at a real step or island. A metal atom can also do so with one of the face's O, as at a kink, and in a further run with one halogen. Either can give etching, which may or may not be real. Where DFT's layers of a compound film's own elements, or of Al or Zn, gather into islands, atoms also pass straight between those and the solids, which can speed etching as well as growth, though a step's values are a lone adatom's. Other atoms first have to leave theirs.", "simulation": "Our own mean-field rate equations, with 15 sites a nm² and nothing fitted to measurements, ran from the clean face for up to 100 cycles. Residues can go on building up for thousands, so even a growth that isn't marked as still changing may later fall, or stop. By-products never return, one with a metal, Si or B but no C or H leaves no faster than its vapour pressure in that functional allows (where it isn't also a reactant, and the calculated solids and 100 Pa of O2 can make it up; RPBE's is often many powers of ten above the others', and can give false etching), and the face keeps its structure. In a cycle, residues stay on top and block the face, and a solid that their chemical potentials favour is only noted. The precursor was also run by itself, on the steps that all its cycles on this face share, and once more with its metal's carbides, nitrides, oxides and phosphides free to grow and one atomic layer of the film within reach. Any carbon of its own can also become graphite, with no barrier, in a third such run, and in no other. In those three its own O, and its N except on a nitride, are crowded as its other fragments are. No other solid has a surface of its own, so the model can miss the growth of an oxide that ends a real window. The cycles ended sooner only where they repeated exactly, or were very slow to integrate. Any others are marked as still changing if their deposit varied by over 5% plus 0.005 atoms a nm² in the last 30, unless they swing. A swing's mean can depend on the time steps. Bare foreign adatoms that are under 1e-20 a site name no solid, unless the face also holds islands of them, or bare carbon chains.", "crowding": "A fragment's binding weakens as in DFT's layers of it, or of one with the same two or more atoms other than H, and steeply beyond the densest, which a small cell can make too sharp for a large ligand. Any other, and NH3, is raised by the layer's spreading pressure times its van der Waals footprint, and if it's volatile by at most its binding. Any attraction in DFT's layers is left out, unless single atoms gather into islands. A gas with a calculated vapour pressure counts as volatile above 1e-4 Pa, a sharp switch that can itself start or stop the growth. Only this cycle's own layers lend their curves, so another cycle on this face may crowd the same fragment differently. A molecule that may lie on top of the layer takes almost no room, so one that evaporates slowly can pile up past a layer. A metal complex's saddle is raised as its reactants are, and any other by the mean of its two sides. There are no hydrogen bonds between unlike species, so NH3 and H2O are hindered too much. In 5678 of our rev-vdW-DF2 calculations of a fragment or a saddle in a layer of another, made after this rule was chosen, the mean rise was 0.52 eV, and 0.80 eV by this rule, whose mean error was 0.50 eV (77% of the rises' mean size). 40% of those layers were of O, CO, Cl or F, and 75% on pure metals. A full layer can jam, since a step's products need their whole size in it, which can give a false lack of growth. Growth can be very sensitive to those sizes: making one residue 7% smaller cut one cycle's a hundredfold, and giving fragments that differ only in H their own sizes, in place of one, moved some onsets by over 200 K, in several functionals alike. The model also assumes that H crowds only H, that bare metal atoms crowd only each other, that a co-reactant's own O, N, halogen, Si, B, Al or Zn species crowd only each other (but for O beside a halide or oxide precursor), and that all the rest crowd each other. In DFT's layers those groups do crowd each other. The assumption stands in for a real layer's defects and for reactions on top of it, so the groups' amounts can add up to more than a real face holds. One further run has a single group. Where a layer was calculated in two cells, and its lone fragment binds more strongly in the wider one than in the narrower, that gain is left out, as is any smaller repulsion."}, "checks_against_measurements": ["This model missed our pass mark against published processes (70% of each outcome right, and temperatures within 50 K, better than guessing their median and 75% in order). So did an earlier version, whose cases guided its changes. It ran at its own doses, on flat faces, and is fitted to no case, but wasn't built blind to any. Growth counted, self-limited or not, at any temperature that the paper tried, unless one foreign solid stayed favoured. The figures are rev-vdW-DF2's. Its new cases are too few for a pass. Of 6 processes that grew the metal, it grew it in 3, but all of those are just old cases with one more dose. In 6 that grew an oxide or a nitride, it grew no metal, but nothing else either. For 7 precursors, its temperatures of decomposition were a mean 219 K from the published ones (42% of the absolute temperature; +162 K with its sign), or 120 K (23%; +40 K) if their carbon can become graphite, against 85 K for guessing their median. Many of the published ones are only upper bounds, and one is disputed. On the old cases, which are no test of the changes, it grew the metal in 19 of the 24 that did (RPBE in 4, and rev-vdW-DF2 in 2 if every adsorbate crowds every other), and wrongly in 3 of the 11 that didn't. It was off by 78 K (16%; +58 K) in 18 lowest reported temperatures of growth, against 47 K for guessing, and by 267 K (50%; +255 K) in 8 of decomposition, or 126 K (24%; +37 K) with graphite, against 86 K. Temperatures outside 50 to 650 °C count as those ends, and without graphite 9 of the 15 precursors didn't decompose below 650 °C. Most of the processes that grew the metal burn the ligands of Ru, Rh or Ir, and none confirms the model's growth from a chloride, or of a silicide or an aluminide.", "Against the tabulated enthalpies of 26 whole reactions of 12 precursors (halides, carbonyls and RuO₄), for each molecule of precursor, the mean absolute error was 1.57 eV (47% of the mean size) in rev-vdW-DF2, 1.59 (47%) in r²SCAN+rVV10, 1.94 (57%) in optB88-vdW and 1.76 (52%) in RPBE. Every one was too far uphill in every method, so the methods' spread doesn't show this error. VASP repeated three of them in all but RPBE, and was a further 0.05 to 0.36 eV uphill (2% to 13% of the error). In rev-vdW-DF2, 93 differences between them of over 0.3 eV (5.1 on average) were 15% off, and 95% had the right sign. So rev-vdW-DF2 missed our pass mark (0.5 eV and 15%). For 3 that burn two precursors' ligands, the mean absolute error was 5.53 eV (8.9% of the mean size) in rev-vdW-DF2, 4.46 (7.1%) in r²SCAN+rVV10, 5.67 (9.1%) in optB88-vdW and 4.88 (7.8%) in RPBE. So rev-vdW-DF2 missed our pass mark (the same).", "Against 15 barriers of small molecules on Ru, Rh, Ir and NiAl, derived from measurements (three are those of functionals that match molecular beams, one of them RPBE), the mean absolute error was 0.41 eV (46% of the mean size) in rev-vdW-DF2, 0.50 (55%) in r²SCAN+rVV10, 0.35 (39%) in optB88-vdW and 0.16 (18%) in RPBE. On average rev-vdW-DF2 put the 7 from the gas 0.56 eV (77%) too low, the 5 splittings on the surface 0.29 eV (31%) too low and the 3 recombinations 0.28 eV (22%) too high. In rev-vdW-DF2, 29 differences between them of over 0.2 eV (0.87 on average) were 58% off, and 86% had the right sign. So rev-vdW-DF2 missed our pass mark (0.2 eV and 25%, with differences under 50% off and 85% right in sign). RPBE met it. Trends between faces are barely tested. No measured case had a halogen, a precursor or a large ligand, or was on Mo or a silicide.", "Against 9 binding energies of H, O and small molecules on Ru, Rh and Ir, derived from measurements, the mean absolute error was 0.33 eV (29% of the mean size) in rev-vdW-DF2, 0.49 (43%) in r²SCAN+rVV10, 0.33 (29%) in optB88-vdW and 0.29 (25%) in RPBE. In rev-vdW-DF2, all of them were too strong. RPBE's error is mostly that of NH₃ and two alkanes, which it binds too weakly or not at all. In rev-vdW-DF2, 7 differences between them of over 0.2 eV (0.61 on average) were 25% off, and 100% had the right sign. So rev-vdW-DF2 missed our pass mark (0.2 eV and 25%, with differences under 50% off and 85% right in sign). Trends between faces are barely tested. No measured case had a halogen, a precursor or a large ligand, or was on Mo or a compound."], "this_network": {"fragments": 58, "steps": {"with a saddle": 87, "with no saddle on their lowest proposed path": 2, "with an estimated top": 1}, "layers": 13}, "how_steps_are_given": "Each functional's list is the reaction energy and the barrier (electronic, in eV), and log10 of the rate constant per second at 200, 300 and 400 °C. All are for the bare face, and count from reactants that lie apart, so crowding changes them. A rate is the constant times each reactant's coverage, and a landing's is for one site at its dose's pressure. The bonds and the prefactor are rev-vdW-DF2's, and the prefactor goes with the electronic barrier at 300 °C. The lists of fastest steps rank only scissions, chosen transfers and desorption, and not additions or most other reverse steps, which may be faster.", "cycle": {"simulation": "rev-vdW-DF2's at 400 °C", "outcome": "self-limited growth, with solid C favoured", "its last cycle's balance for each Rh atom, to two figures, without traces but with side reactions, which an endless supply of gas can make huge": "RhCp(CO)2(g) + 1.9 HCOOH(g) → Rh(s) + 0.85 CO2(g) + 2 C2H2(g) + 4.2 CO(g) + 2.5 H2(g)", "route": "One closed route along that cycle's net flows, for one unit of Rh. Others run beside it, so its net reaction needn't be the balance. On balance this route takes up no HCOOH.", "net": {"reaction": "RhCp(CO)2(g) → Rh(s) + 5/2 C2H2(g) + 2 CO(g)", "electronic energy, and free energy at 200, 300 and 400 °C with each gas at 1 bar, in eV": {"rev-vdW-DF2": [6.61, 3.69, 3.15, 2.61], "r²SCAN+rVV10": [6.97, 4.06, 3.51, 2.97], "optB88-vdW": [6.37, 3.45, 2.91, 2.36], "RPBE": [6.19, 3.27, 2.73, 2.19]}, "agreement": "The functionals agree on the sign at 300 °C, where they differ by up to 0.78 eV, or 25% of its mean size.", "by_other_methods": {"about": "Enthalpy at 298 K, partly from measurement. The gases and the solid's free atoms are in each method, in Gaussians, with rev-vdW-DF2's vibrations. The atoms condense by their elements' measured enthalpies of sublimation (CRC Handbook, 2000), and a compound forms from its elements in rev-vdW-DF2. It has no spin–orbit coupling, whose lowering of a heavy atom would put deposition further downhill. No rate or simulation uses it. Against the tabulated enthalpies of 12 reductions of gaseous halides and oxides by H₂, the mean absolute error was 0.46 eV (20% of the mean size) in ωB97M-V, 0.55 (23%) in ωB97M(2) and 0.35 (15%) in CCSD(T). So ωB97M-V missed our pass mark (0.5 eV and 15%). On the 26 reactions by which the slabs' methods were checked, the mean absolute error was 0.72 eV (21% of the mean size) in ωB97M-V, 0.85 (25%) in ωB97M(2) and 0.32 (9.4%) in CCSD(T). On the 3 that burn ligands, the mean absolute error was 1.68 eV (2.7% of the mean size) in ωB97M-V, 1.68 (2.7%) in ωB97M(2) and 0.32 (2.1%) in CCSD(T) (on the 1 that gave a value). No scored case had Rh or Ir.", "enthalpy_at_25_°C_eV": {"CCSD(T)": 5.28, "ωB97M-V": 5.01, "ωB97M(2)": 5.7}}}, "doses": [{"dose": "RhCp(CO)2", "sum": "RhCp(CO)2(g) + 1/2 C* → Rh(s) + 2 C2H2(g) + 1/2 CHCHC* + 2 CO(g)", "steps": [{"step": "RhCp(CO)2(g) → RhCp(CO)2*", "rev-vdW-DF2": [-4.8, 0.0, 3.7, 3.7, 3.7], "r²SCAN+rVV10": [-5.38, 0.0, 3.7, 3.7, 3.7], "optB88-vdW": [-4.64, 0.0, 3.7, 3.7, 3.7], "RPBE": [-2.58, 0.0, 3.7, 3.7, 3.7]}, {"step": "RhCp(CO)2* → RhCp(CO)* + CO*", "rev-vdW-DF2": [-0.29, 0.18, 11.1, 11.4, 11.7], "r²SCAN+rVV10": [-0.33, 0.18, 11.1, 11.4, 11.7], "optB88-vdW": [-0.32, 0.16, 11.3, 11.6, 11.8], "RPBE": [-0.39, 0.13, 11.6, 11.9, 12.1], "bonds_at_the_saddle": "Rh–C 2.52 Å", "log10_prefactor": 13.0}, {"step": "RhCp(CO)* → Rh(Cp)* + CO*", "rev-vdW-DF2": [-0.15, 0.36, 9.3, 9.9, 10.4], "r²SCAN+rVV10": [-0.14, 0.35, 9.4, 10.1, 10.5], "optB88-vdW": [-0.15, 0.37, 9.3, 9.9, 10.4], "RPBE": [-0.25, 0.34, 9.6, 10.2, 10.6], "bonds_at_the_saddle": "Rh–C 2.70 Å", "log10_prefactor": 13.1}, {"step": "Rh(Cp)* → Rh* + (Cp)*", "rev-vdW-DF2": [0.12, 0.44, 8.0, 8.8, 9.4], "r²SCAN+rVV10": [0.14, 0.46, 7.9, 8.7, 9.3], "optB88-vdW": [0.11, 0.43, 8.1, 8.9, 9.5], "RPBE": [0.16, 0.58, 6.6, 7.6, 8.4], "bonds_at_the_saddle": "Rh–C 2.90 Å", "log10_prefactor": 12.7}, {"step": "(Cp)* → cyclo[CCHCHCHCH]* + H*", "rev-vdW-DF2": [0.12, 0.76, 6.8, 8.0, 8.8], "r²SCAN+rVV10": [-0.07, 0.64, 8.1, 9.1, 9.7], "optB88-vdW": [0.25, 0.91, 5.2, 6.7, 7.7], "RPBE": [0.53, 1.18, 2.4, 4.4, 5.7], "bonds_at_the_saddle": "C–H 1.58 Å", "log10_prefactor": 14.7}, {"step": "cyclo[CCHCHCHCH]* → cyclo[CCCHCHCH]* + H*", "rev-vdW-DF2": [0.24, 0.83, 5.5, 6.8, 7.7], "r²SCAN+rVV10": [0.27, 0.91, 4.6, 6.1, 7.1], "optB88-vdW": [0.27, 0.9, 4.8, 6.2, 7.3], "RPBE": [0.31, 0.83, 5.5, 6.8, 7.8], "bonds_at_the_saddle": "C–H 1.57 Å", "log10_prefactor": 14.1}, {"step": "cyclo[CCCHCHCH]* → CCHCHCHC*", "rev-vdW-DF2": [-1.0, 0.44, 9.0, 9.8, 10.3], "r²SCAN+rVV10": [-1.07, 0.44, 9.1, 9.8, 10.4], "optB88-vdW": [-1.0, 0.48, 8.6, 9.4, 10.0], "RPBE": [-1.07, 0.36, 9.9, 10.5, 10.9], "bonds_at_the_saddle": "C–C 1.85 Å", "log10_prefactor": 13.7}, {"step": "CCHCHCHC* → CHCHC* + CHC*", "rev-vdW-DF2": [-0.08, 1.17, 1.4, 3.5, 5.0], "r²SCAN+rVV10": [-0.24, 1.15, 1.6, 3.7, 5.1], "optB88-vdW": [-0.01, 1.24, 0.7, 2.9, 4.4], "RPBE": [-0.09, 1.22, 0.9, 3.0, 4.6], "bonds_at_the_saddle": "C–C 2.01 Å", "log10_prefactor": 13.8}, {"step": "CHCHC* → CHC* + CH*", "times": "1/2", "rev-vdW-DF2": [-0.37, 1.21, 0.7, 2.9, 4.4], "r²SCAN+rVV10": [-0.51, 1.26, 0.2, 2.5, 4.1], "optB88-vdW": [-0.24, 1.28, -0.1, 2.3, 3.9], "RPBE": [-0.22, 1.25, 0.3, 2.5, 4.1], "bonds_at_the_saddle": "C–C 1.70 Å", "log10_prefactor": 13.5}, {"step": "CO* → CO(g)", "times": "2", "rev-vdW-DF2": [2.17, 2.17, -6.7, -2.8, -0.1], "r²SCAN+rVV10": [2.37, 2.37, -8.8, -4.5, -1.6], "optB88-vdW": [2.11, 2.11, -6.1, -2.3, 0.3], "RPBE": [1.76, 1.76, -2.3, 0.9, 3.0], "log10_prefactor": 16.3}, {"step": "CH* + C* → CHC*", "times": "1/2", "rev-vdW-DF2": [0.02, 1.47, -2.6, 0.2, 2.1], "r²SCAN+rVV10": [0.16, 1.68, -4.7, -1.6, 0.6], "optB88-vdW": [-0.11, 1.41, -1.9, 0.7, 2.6], "RPBE": [-0.09, 1.4, -1.8, 0.8, 2.6], "bonds_at_the_saddle": "C–C 1.91 Å", "log10_prefactor": 13.1}, {"step": "CHC* + H* → C2H2*", "times": "2", "rev-vdW-DF2": [0.43, 0.64, 6.3, 7.5, 8.3], "r²SCAN+rVV10": [0.5, 0.68, 5.8, 7.1, 8.0], "optB88-vdW": [0.37, 0.65, 6.1, 7.3, 8.2], "RPBE": [0.44, 0.64, 6.2, 7.4, 8.3], "bonds_at_the_saddle": "C–H 1.55 Å", "log10_prefactor": 13.1}, {"step": "C2H2* → C2H2(g)", "times": "2", "rev-vdW-DF2": [3.15, 3.15, -16.0, -10.2, -6.2], "r²SCAN+rVV10": [3.5, 3.5, -19.7, -13.3, -8.8], "optB88-vdW": [2.98, 2.98, -14.2, -8.7, -4.9], "RPBE": [2.25, 2.25, -6.4, -2.3, 0.5], "log10_prefactor": 17.5}, {"step": "Rh* → Rh(s)", "reaction_energy_eV": {"rev-vdW-DF2": -0.4, "r²SCAN+rVV10": -0.39, "optB88-vdW": -0.38, "RPBE": -0.34}}]}, {"dose": "HCOOH", "sum": "1/2 CHCHC* → 1/2 C2H2(g) + 1/2 C*", "steps": [{"step": "CHCHC* → CHC* + CH*", "times": "1/2", "values": "as above"}, {"step": "CH* → C* + H*", "times": "1/2", "rev-vdW-DF2": [-0.16, 0.72, 6.8, 7.9, 8.7], "r²SCAN+rVV10": [-0.24, 0.72, 6.8, 7.9, 8.7], "optB88-vdW": [-0.09, 0.81, 5.8, 7.1, 8.0], "RPBE": [-0.11, 0.77, 6.2, 7.5, 8.3], "bonds_at_the_saddle": "C–H 1.37 Å", "log10_prefactor": 14.2}, {"step": "CHC* + H* → C2H2*", "times": "1/2", "values": "as above"}, {"step": "C2H2* → C2H2(g)", "times": "1/2", "values": "as above"}]}]}, "competing_reactions": {"fastest_steps_of_each_reactant_and_ligand": {"RhCp(CO)2*": [{"step": "RhCp(CO)2* → RhCp(CO)* + CO*", "values": "as above"}, {"step": "RhCp(CO)2* → Rh(CO)2* + (Cp)*", "note": "Its lowest proposed path had no saddle. Any further barrier is the height of a pose on that path over the lowest one.", "rev-vdW-DF2": [-0.16, 0.31, 10.7, 11.4, 11.9], "r²SCAN+rVV10": [-0.19, 0.36, 10.1, 10.9, 11.5], "optB88-vdW": [-0.18, 0.23, 11.6, 12.1, 12.5], "RPBE": [-0.25, 0.14, 12.5, 12.8, 13.1], "log10_prefactor": 14.1}, {"step": "RhCp(CO)2* → Rh(cyclo[CCHCHCHCH])(CO)2* + H*", "rev-vdW-DF2": [0.12, 0.51, 8.5, 9.3, 9.9], "r²SCAN+rVV10": [0.08, 0.52, 8.4, 9.2, 9.8], "optB88-vdW": [0.16, 0.56, 8.0, 8.9, 9.5], "RPBE": [0.3, 0.59, 7.6, 8.6, 9.3], "bonds_at_the_saddle": "C–H 1.79 Å", "log10_prefactor": 13.8}, {"step": "RhCp(CO)2* → RhCp(CO)2(g)", "rev-vdW-DF2": [4.8, 4.8, -32.6, -23.7, -17.5], "r²SCAN+rVV10": [5.38, 5.38, -38.8, -28.8, -21.8], "optB88-vdW": [4.64, 4.64, -31.0, -22.3, -16.3], "RPBE": [2.58, 2.58, -9.0, -4.2, -0.8], "log10_prefactor": 18.5}], "HCOOH*": [{"step": "HCOOH* → COOH* + H*", "rev-vdW-DF2": [-0.56, 0.16, 11.6, 11.7, 11.8], "r²SCAN+rVV10": [-0.69, 0.08, 12.4, 12.3, 12.3], "optB88-vdW": [-0.51, 0.23, 10.8, 11.0, 11.2], "RPBE": [-0.49, 0.25, 10.6, 10.9, 11.1], "bonds_at_the_saddle": "C–H 1.37 Å", "log10_prefactor": 13.1}, {"step": "HCOOH* → HCOO* + H*", "rev-vdW-DF2": [-0.83, 0.37, 10.5, 10.9, 11.1], "r²SCAN+rVV10": [-0.97, 0.32, 11.0, 11.3, 11.5], "optB88-vdW": [-0.83, 0.38, 10.4, 10.8, 11.1], "RPBE": [-0.75, 0.57, 8.4, 9.1, 9.7], "bonds_at_the_saddle": "O–H 1.40 Å", "log10_prefactor": 14.1}, {"step": "HCOOH* → HCOOH(g)", "rev-vdW-DF2": [1.0, 1.0, 6.0, 7.8, 8.9], "r²SCAN+rVV10": [1.19, 1.19, 3.9, 6.0, 7.5], "optB88-vdW": [1.03, 1.03, 5.7, 7.5, 8.7], "RPBE": [0.38, 0.38, 12.6, 13.1, 13.1], "log10_prefactor": 16.5}], "(Cp)*": [{"step": "(Cp)* → cyclo[CCHCHCHCH]* + H*", "values": "as above"}], "CO*": [{"step": "CO* → C* + O*", "rev-vdW-DF2": [0.45, 1.7, -5.8, -2.8, -0.6], "r²SCAN+rVV10": [0.34, 1.67, -5.5, -2.5, -0.4], "optB88-vdW": [0.59, 1.78, -6.7, -3.5, -1.2], "RPBE": [0.75, 2.07, -9.8, -6.0, -3.4], "bonds_at_the_saddle": "C–O 2.04 Å", "log10_prefactor": 12.2}, {"step": "CO* → CO(g)", "values": "as above"}]}, "the_precursor_alone": {"about": "One dose and purge of the precursor on the clean face at 400 °C, in rev-vdW-DF2's simulation.", "gases_given_off_less_taken_up_per_nm2": {"CO(g)": 7.3, "H2(g)": 4.8, "RhCp(CO)2(g)": -3.6, "C2H2(g)": 0.66}, "left_on_each_nm2": {"CHCHC*": 2.9, "C2*": 2.5, "C*": 0.71, "CCHCHCHC*": 0.48}, "one_of_its_routes": "RhCp(CO)2(g) → Rh(s) + CHCHC* + 2 CO(g) + 3/2 H2(g) + C2*", "steps": [{"step": "RhCp(CO)2(g) → RhCp(CO)2*", "values": "as above"}, {"step": "RhCp(CO)2* → RhCp(CO)* + CO*", "values": "as above"}, {"step": "RhCp(CO)* → Rh(Cp)* + CO*", "values": "as above"}, {"step": "Rh(Cp)* → Rh* + (Cp)*", "values": "as above"}, {"step": "(Cp)* → cyclo[CCHCHCHCH]* + H*", "values": "as above"}, {"step": "cyclo[CCHCHCHCH]* → cyclo[CCCHCHCH]* + H*", "values": "as above"}, {"step": "cyclo[CCCHCHCH]* → CCHCHCHC*", "values": "as above"}, {"step": "CCHCHCHC* → CHCHC* + CHC*", "values": "as above"}, {"step": "CHC* → C2* + H*", "rev-vdW-DF2": [0.39, 1.05, 3.4, 5.1, 6.4], "r²SCAN+rVV10": [0.32, 1.05, 3.4, 5.2, 6.4], "optB88-vdW": [0.44, 1.11, 2.7, 4.6, 5.9], "RPBE": [0.48, 1.13, 2.5, 4.5, 5.8], "bonds_at_the_saddle": "C–H 1.56 Å", "log10_prefactor": 14.4}, {"step": "CO* → CO(g)", "times": "2", "values": "as above"}, {"step": "2 H* → H2*, with no saddle by assumption", "times": "3/2", "note": "Many starts of H2* fell apart as they relaxed on the learned potential PET-MAD, so the simulation lets it split and rejoin with no saddle, beside any path that has one. DFT didn't test that.", "reaction_energy_eV": {"rev-vdW-DF2": 0.54, "r²SCAN+rVV10": 0.6, "optB88-vdW": 0.52, "RPBE": 0.48}}, {"step": "H2* → H2(g)", "times": "3/2", "rev-vdW-DF2": [0.59, 0.59, 8.3, 9.3, 10.0], "r²SCAN+rVV10": [0.75, 0.75, 6.5, 7.8, 8.7], "optB88-vdW": [0.52, 0.52, 9.0, 9.8, 10.4], "RPBE": [0.38, 0.38, 10.5, 11.1, 11.5], "log10_prefactor": 14.4}, {"step": "Rh* → Rh(s)", "values": "as above"}]}, "by_thermodynamics": {"about": "Each reactant's most favourable overall reaction by itself or with the film, whatever its rate, among the calculated solids and this network's gases, by rev-vdW-DF2's free energy at 300 °C.", "RhCp(CO)2": {"reaction": "RhCp(CO)2(g) → Rh(s) + 19/4 C(s) + CO2(g) + 5/4 CH4(g)", "electronic energy, and free energy at 200, 300 and 400 °C with each gas at 1 bar, in eV": {"rev-vdW-DF2": [-3.49, -3.92, -4.01, -4.08], "r²SCAN+rVV10": [-3.61, -4.04, -4.12, -4.2], "optB88-vdW": [-3.52, -3.95, -4.04, -4.11], "RPBE": [-2.49, -2.91, -3.0, -3.07]}, "agreement": "The functionals agree on the sign at 300 °C, where they differ by up to 1.12 eV, or 30% of its mean size."}, "HCOOH": {"reaction": "HCOOH(g) → 3/4 CO2(g) + 1/4 CH4(g) + 1/2 H2O(g)", "electronic energy, and free energy at 200, 300 and 400 °C with each gas at 1 bar, in eV": {"rev-vdW-DF2": [-0.48, -0.78, -0.84, -0.9], "r²SCAN+rVV10": [-0.51, -0.81, -0.87, -0.93], "optB88-vdW": [-0.5, -0.8, -0.86, -0.92], "RPBE": [-0.62, -0.92, -0.98, -1.04]}, "agreement": "The functionals agree on the sign at 300 °C, where they differ by up to 0.14 eV, or 16% of its mean size."}}, "decomposition_in_the_gas": {"method": "Single points in Gaussian bases in our DFT code, on PBE0-D3(BJ) structures, for the single steps that a search with the learned potential OrbMol-v2 found likeliest. Saddles have transition-state theory's rates, and bonds that break without one a ceiling, from rejoining at every collision. The rates are for 10 Pa of the vapour in 100 Pa of N2, and are forward ones alone, so less is lost where the products rejoin. Surfaces, chains and routes of several steps aren't counted, and can be far faster. Against 5 measured rates of silanes' and aluminium alkyls' eliminations at high pressure, the rates were off by a mean factor of 18.1 in ωB97M-V, 19.8 in PBE0-D3(BJ) and 86.0 in r²SCAN-D4. As free-energy barriers, in ωB97M-V, 8 differences between them of over 0.2 eV (0.68 on average) were 29% off, and 100% had the right sign. So ωB97M-V missed our pass mark (tenfold, with differences under 50% off and 85% right in sign). No transition metal's rate was checked, nor the slowing at low pressure. These rates aren't in the simulation.", "RhCp(CO)2": {"fastest_at_400_°C": "RhCp(CO)2 → RhCp(CO) + CO", "log10 of a ceiling on the calculated channels' forward rate per second at 200, 300 and 400 °C": {"ωB97M-V": [-5.1, -1.1, 1.8], "PBE0-D3(BJ)": [-8.3, -3.7, -0.5], "r²SCAN-D4": [-9.8, -5.0, -1.6], "ωB97M(2)": [-7.9, -3.4, -0.2], "CCSD(T)": [-7.0, -2.6, 0.5]}}, "HCOOH": {"fastest_at_400_°C": "HCOOH → H2O + CO", "log10 of the calculated channels' forward rate per second at 200, 300 and 400 °C": {"ωB97M-V": [-18.4, -13.1, -9.4], "PBE0-D3(BJ)": [-18.0, -12.8, -9.1], "r²SCAN-D4": [-16.7, -11.7, -8.2], "ωB97M(2)": [-18.3, -13.0, -9.3], "CCSD(T)": [-18.4, -13.1, -9.3]}}}}, "simulated_growth": {"about": "Simulated every 25 °C. Growth is the metal's atoms a nm² in the last cycle, and counts from 0.15. It's unlimited, as in chemical vapour deposition, if it's over 30 or if a dose of the precursor by itself still deposits over a quarter as much after 200 to 1,900 s of it, on the shared steps, which lack any traps or routes that this cycle's add. That deposit may then still be changing, by tenfold or more. What one reactant deposits otherwise is named at about that share, and etching is a net loss of the metal. Such rates assume an endless supply of gas. Self-limited growth needn't be saturated, since the cycle may clear the residues that stop a reactant by itself. A window is where growth is self-limited, the metal's share of the deposit is within 9 at.% of the film's, the precursor doesn't go on depositing with its residues, and no foreign solid is named. One is named only if it's favoured at the end of every dose (in unlimited growth, of the precursor's), among the elements and the incomplete set of compounds, nearly all binary, that were calculated. The face also has to hold over one atom a nm² of each of its foreign elements, even if only in whole ligands, so a solid may be favoured within a window too. Of several, the one that gains most for each of its atoms is named, though another may be more stable. Where the cycles swing, and no solid passes that test in all of them, one that passes it in over half of them is named. All four functionals put every checked deposition from a halide, a carbonyl or RuO4 too far uphill, by about half of its enthalpy's mean size, so a lack of growth, or etching, may be false even where they agree.", "doubt": "In the model all sites are alike, and each fragment and top has the best place that was found, so on this face every site can act as the step's edge, and the terraces have no paths of their own. As the precursor lands, a ligand already lets go of much of its hold on the metal, so its binding includes that, and its first barriers aren't those of the whole molecule. Whether a search finds such a form is partly chance, and can make similar precursors' binding differ by over 2 eV. The precursor's carbon has no sink in the model's main runs, so any that stays shuts the face, and limits the growth by assumption. A lack of deposition by the precursor alone, or a window's upper end, is therefore no sign that it's stable. In the other limit, if its carbon can also become graphite with no barrier, which may be too easy, the precursor alone first goes on depositing at 350 °C in rev-vdW-DF2. Only bare C atoms and chains become graphite, so any other fragments can jam the face, and delay that by over 100 K.", "rev-vdW-DF2": {"outcomes": {"50 to 375 °C": "no growth of Rh, with solid C favoured", "400 °C": "self-limited growth, with solid C favoured", "425 to 650 °C": "self-limited growth"}, "°C": [100, 150, 200, 250, 300, 350, 400], "Rh in a cycle": [0, 0, 0, 0, 0.0074, 0.041, 0.25], "Rh from the precursor alone, with no sink for its carbon": [0, 0, 0, 0, 0, 0, 0.025], "Rh from the precursor alone, if its residues can form solids, and its carbon graphite, with no barrier": [0, 0, 0.008, 0, 0, 5.7, 5.9], "C left in broken ligands by its first dose": [19, 19, 19, 19, 18, 18, 17], "at_375_°C_where_the_cycles_give_no_growth": {"left_on_each_nm2": {"CHCHC*": 2.9, "C2*": 2.2, "C*": 0.74, "CCHCHCHC*": 0.56}, "most_limiting_step": "C2H2* → C2H2(g), in the dose and purge of HCOOH. Its barrier on the bare face is 3.15 eV. Made ten times faster both ways, it raises the growth a few cycles later from 0.11 to 3.8, the most of 17 tried that pile up no residue. Over the last 20 of 200 more cycles the mean growth is 3.8 with that haste, and 0.11 without."}}, "r²SCAN+rVV10": {"outcomes": {"50 to 300 °C": "no growth of Rh, with solid C favoured", "325 to 350 °C": "self-limited growth, with solid C favoured", "375 to 650 °C": "self-limited growth"}, "°C": [100, 150, 200, 250, 300, 350, 400], "Rh in a cycle": [0, 0, 0, 0, 0, 1.6, 2.7], "Rh from the precursor alone, with no sink for its carbon": [0, 0, 0, 0, 0, 0, 0], "Rh from the precursor alone, if its residues can form solids, and its carbon graphite, with no barrier": [0, 0, 0.011, 0, 0, 0, 5.7], "C left in broken ligands by its first dose": [15, 19, 19, 19, 18, 18, 17], "at_300_°C_where_the_cycles_give_no_growth": {"left_on_each_nm2": {"CHCHC*": 5.7, "O*": 1.6}}}, "optB88-vdW": {"outcomes": {"50 to 275 °C": "no growth of Rh, with solid C favoured", "300 to 350 °C": "self-limited growth, with solid C favoured", "375 to 650 °C": "self-limited growth"}, "°C": [100, 150, 200, 250, 300, 350, 400], "Rh in a cycle": [0, 0, 0, 0, 0.75, 2.3, 3.9], "Rh from the precursor alone, with no sink for its carbon": [0, 0, 0, 0, 0, 0.0073, 0.031], "Rh from the precursor alone, if its residues can form solids, and its carbon graphite, with no barrier": [0, 0, 0.0061, 0, 0, 5.7, 5.8], "earlier_cycles_that_did_grow_where_the_last_doesn't,_if_ten_or_more": {"50 °C": 11}, "where_the_layer_swings_from_cycle_to_cycle_so_that_the_last_ones'_mean_is_given": "350 °C", "C left in broken ligands by its first dose": [19, 19, 19, 19, 18, 17, 17], "at_275_°C_where_the_cycles_give_no_growth": {"left_on_each_nm2": {"CHCHC*": 5.7, "O*": 1.3}, "most_limiting_step": "CHCHC* → CHC* + CH*, in the dose and purge of HCOOH. Its barrier on the bare face is 1.28 eV. Made ten times faster both ways, it raises the growth a few cycles later from 0.00032 to 0.003, the most of 18 tried that pile up no residue. Over the last 20 of 200 more cycles the mean growth is 0.0033 with that haste, and 0.00032 without."}}, "RPBE": {"outcomes": {"50 °C": "no growth of Rh", "75 to 500 °C": "no growth of Rh, with solid C favoured", "525 to 600 °C": "self-limited growth, with solid C favoured", "625 to 650 °C": "self-limited growth"}, "°C": [100, 150, 200, 250, 300, 350, 400], "Rh in a cycle": [0, 0, 0, 0, 0.0052, 0.015, 0.036], "Rh from the precursor alone, with no sink for its carbon": [0, 0.008, 0, 0, 0, 0.011, 0], "Rh from the precursor alone, if its residues can form solids, and its carbon graphite, with no barrier": [0.011, 0, 0, 0, 7.2, 6.4, 8.7], "C left in broken ligands by its first dose": [5.0, 14, 14, 14, 14, 14, 12], "at_400_°C_where_the_cycles_give_no_growth": {"left_on_each_nm2": {"C*": 5.7, "C2*": 2.4, "Rh*": 0.079}, "most_limiting_step": "HCOOH* → COOH* + H*, in the dose and purge of HCOOH. Its barrier on the bare face is 0.25 eV. Made ten times faster both ways, it raises the growth a few cycles later from 0.036 to 0.44, the most of 18 tried that pile up no residue. Over the last 20 of 200 more cycles the mean growth is 0.44 with that haste, and 0.036 without."}}, "rev-vdW-DF2, if every adsorbate crowds every other": {"50 to 375 °C": "no growth of Rh, with solid C favoured", "400 to 450 °C": "unlimited growth, with solid C favoured", "475 to 650 °C": "self-limited growth, with solid C favoured"}}, "one_simulated_cycle": {"about": "Cycle 86 of rev-vdW-DF2's simulation at 400 °C, on each nm². Only the largest amounts are given.", "doses": [{"dose": "RhCp(CO)2", "gases_given_off_less_taken_up": {"CO(g)": 0.5, "RhCp(CO)2(g)": -0.25, "C2H2(g)": 0.22, "H2(g)": 0.19}, "left_after_its_purge": {"C2*": 4.0, "CHCHC*": 1.9, "C*": 0.95, "CCHCHCHC*": 0.36}}, {"dose": "HCOOH", "gases_given_off_less_taken_up": {"CO(g)": 0.54, "HCOOH(g)": -0.48, "H2(g)": 0.43, "C2H2(g)": 0.27, "CO2(g)": 0.21}, "left_after_its_purge": {"C2*": 3.8, "CHCHC*": 1.8, "C*": 1.1, "CCHCHCHC*": 0.29}}]}, "simulated_window_up_to_400_°C": {"rev-vdW-DF2": "none", "r²SCAN+rVV10": "375 to 400 °C", "optB88-vdW": "375 to 400 °C", "RPBE": "none", "agreement": "The functionals disagree on whether there is one.", "rev-vdW-DF2, if every adsorbate crowds every other": "none", "what the precursor's own deposition leaves of each window if its carbon can also become graphite with no barrier": {"r²SCAN+rVV10": "375 °C", "optB88-vdW": "none"}, "self-limited growth, without the window's other conditions": {"rev-vdW-DF2": "400 °C", "r²SCAN+rVV10": "325 to 400 °C", "optB88-vdW": "300 to 400 °C", "RPBE": "none"}}}